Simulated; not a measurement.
{"formula": "Cr2O5", "space_group": "Pmmn", "property": "lattice thermal conductivity", "of": {"temperature_K": 300}, "method": {"name": "the phonons' Boltzmann equation with three-phonon, four-phonon and isotope scattering but none by spins, and wave-like tunnelling between branches, on forces from r²SCAN+U+rVV10", "program": "The DFT code, phono3py 4.13 and FourPhonon 1.3, with our own scripts for the force constants", "known_error": "In our test of r²SCAN+rVV10 near 300 K on 14 crystals of layers or chains, and none of molecules, it was typically a factor of 1.4 from the measured value, and mostly too high. None of those was a metal or a magnet, or held hydrogen."}, "notes": ["The conductivity is a mean over directions, for the perfect lattice as it is at 0 K, whether or not that survives to this temperature.", "The force constants were fitted to the forces in 100 randomly displaced supercells, with Born charges found by perturbation theory with PBEsol+U, on the crystal as relaxed in that, with a U of 2.8 eV on Cr.", "Across weak bonds the value is the least sure: in three layered crystals, other random supercells moved it by 11 to 24%, and the ratio of the best direction to the worst by up to 37%.", "The forces are those of the antiferromagnetic state that was calculated, at 0 K. Heat that the spins carry is left out, and so is their scattering of phonons. That scattering would lower the lattice's part, above all where the spins are disordered. In our test at 300 K, MnF₂, MnO and MnTe, and NiO and Fe₂O₃ with a U, came out at 0.7 to 1.4 times their measured conductivities, but Cr₂O₃ at 3.4 times.", "The strongest bonds set the cubic forces' share, which says little of a loosely held atom.", "The carriers' medians are weighted by the heat that each mode carries, and that of the free path needn't be the product of the other two. These medians follow whichever modes still carry the heat, so more scattering can raise them.", "The carriers' speed along a direction is only its part that way, and the figures that name no direction are of the mean.", "Branches are counted from the lowest at each wavevector.", "The phonons' mesh has 585 wavevectors, and a listed mode's share of the heat is that of all its equivalent wavevectors together. The modes nearest Γ also stand for the longer waves that the mesh misses, so their shares, and those of the lowest frequencies, depend on the mesh. The four-phonon rates are sampled at random, so the lifetime and share of a mode that is scattered mostly that way can be far off.", "Tunnelling between branches is in the conductivity, and is left out of the shares of the heat and of the medians.", "An element's sites are numbered in the order in which the structure lists them.", "The heat capacity and the diffusivity too are the vibrations' alone.", "Wavevectors q are in the reciprocal axes of the conventional cell.", "The remaining notes are on the crystal's structure and ground state.", "In our tests on oxides, the gap in r²SCAN with a U missed measured ones by 0.5 eV on average, and was about as often too wide as too narrow.", "r²SCAN+U+rVV10 can choose the wrong magnetic order, or give one to a crystal that really has none."], "caution": "The crystal's structure or ground state is in some doubt; see the notes after the results.", "values": {"conductivity_W_per_m_K": 5.9, "conductivity_by_axis_W_per_m_K": {"a": 8.4, "b": 7.2, "c": 2.1}, "isotopically_pure_conductivity_W_per_m_K": 6.0, "conductivity_in_100_nm_grains_W_per_m_K": 4.4, "conductivity_by_axis_within_one_100_nm_grain_W_per_m_K": {"a": 6.3, "b": 5.2, "c": 1.5}, "frequency_below_which_heat_is_carried_in_100_nm_grains_cm-1": {"50%": 98, "90%": 385}, "percent_of_heat_by_the_lowest_three_branches_in_100_nm_grains": 39, "lattice_thermal_diffusivity_mm2_per_s": 2.6, "isochoric_heat_capacity_MJ_per_m3_K": 2.28, "heat_carriers": {"median_free_path_nm": 21, "median_speed_km_per_s": 3.0, "median_lifetime_ps": 6.4, "percent_of_heat_capacity_that_carries_half_the_heat": 1.6}, "heat_carriers_along_the_best_direction": {"median_speed_km_per_s": 2.6, "median_lifetime_ps": 5.4, "percent_of_heat_capacity_that_carries_half_the_heat": 1.2}, "heat_carriers_along_the_worst_direction": {"median_speed_km_per_s": 1.6, "median_lifetime_ps": 12, "percent_of_heat_capacity_that_carries_half_the_heat": 0.36}, "frequency_below_which_heat_is_carried_cm-1": {"50%": 78, "90%": 354}, "percent_of_heat_by_frequency_cm-1": {"0 to 100": 63, "100 to 200": 15, "200 to 300": 4, "300 to 400": 11, "400 to 500": 1, "500 to 600": 2, "over 600": 4}, "percent_of_heat_by_branch": {"1": 11, "2": 18, "3": 22, "4": 10, "5": 7, "6": 3, "7 to 42": 29}, "modes_that_carry_the_most_heat": [{"branch": 3, "at": "q = (0, 1/5, 0)", "equivalent_wavevectors": 2, "frequency_cm-1": 45, "speed_km_per_s": 6.6, "lifetime_ps": 36, "percent_of_heat": 3.3}, {"branch": 2, "at": "q = (1/13, 0, 0)", "equivalent_wavevectors": 2, "frequency_cm-1": 30, "speed_km_per_s": 4.1, "lifetime_ps": 75, "percent_of_heat": 3.3}, {"branch": 3, "at": "q = (1/13, 0, 1/9)", "equivalent_wavevectors": 4, "frequency_cm-1": 59, "speed_km_per_s": 6.7, "lifetime_ps": 14, "percent_of_heat": 2.9}, {"branch": 2, "at": "q = (0, 1/5, 0)", "equivalent_wavevectors": 2, "frequency_cm-1": 25, "speed_km_per_s": 3.9, "lifetime_ps": 78, "percent_of_heat": 2.5}, {"branch": 3, "at": "q = (1/13, 0, 0)", "equivalent_wavevectors": 2, "frequency_cm-1": 54, "speed_km_per_s": 7.1, "lifetime_ps": 19, "percent_of_heat": 2.5}, {"branch": 4, "at": "q = (1/13, 1/5, 1/9)", "equivalent_wavevectors": 8, "frequency_cm-1": 78, "speed_km_per_s": 6.0, "lifetime_ps": 7.6, "percent_of_heat": 2.2}, {"branch": 2, "at": "q = (1/13, 1/5, 0)", "equivalent_wavevectors": 4, "frequency_cm-1": 35, "speed_km_per_s": 3.7, "lifetime_ps": 35, "percent_of_heat": 2.0}, {"branch": 2, "at": "q = (0, 1/5, 1/9)", "equivalent_wavevectors": 4, "frequency_cm-1": 32, "speed_km_per_s": 3.5, "lifetime_ps": 31, "percent_of_heat": 1.8}], "heat_capacity_weighted_anharmonic_linewidth_percent_of_frequency": 1.9, "cubic_forces_at_classical_thermal_displacements_percent_of_harmonic": 15, "four_phonon_percent_of_heat_carrying_phonons_scattering": 19, "tunnelling_percent_of_conductivity": 4}, "structure": {"origin_choice": 2, "cell": {"a": 3.588, "b": 10.803, "c": 4.56}, "sites": [["Cr", "4e", 0.25, 0.0971, 0.1209], ["O", "2a", 0.25, 0.25, 0.9892], ["O", "4e", 0.25, 0.1013, 0.4597], ["O", "4e", 0.25, 0.5693, 0.9887]], "relaxed_in": "r²SCAN+U+rVV10 (U = 1 eV on Cr)", "starting_structure": "a calculated one from the Alexandria database"}, "ground_state": {"method": "r²SCAN+U+rVV10", "program": "dft", "energy_above_hull_meV_per_atom": 111, "magnetic_order": "antiferromagnetic"}, "notes_on_the_results": {"notes": ["The conductivity would be 27% higher without four-phonon scattering, and 1% lower in the relaxation-time approximation.", "Our own correction for the longest sound waves, which phono3py's mesh samples poorly, gives 12% of the conductivity.", "The grains' walls are taken to scatter every phonon. The conductivity in grains includes 0.24 W/(m K) of tunnelling, which was calculated again with the walls' scattering added to the modes' widths. The values by axis within one grain include tunnelling.", "Tunnelling isn't calculated again for the mean values without four-phonon scattering and with one isotope of each element, but is held at 0.23 W/(m K).", "By the fitted force constants, the lowest optical mode at Γ is 68 cm⁻¹, moving the atoms mostly along c, with 52% of its kinetic energy on Cr and 48% on O (27% on O3 and 20% on O2); and the lowest mode of the waves that double the cell, at q = (0, 1/2, 0), is 43 cm⁻¹, moving the atoms mostly along c, with 55% of its kinetic energy on Cr and 45% on O (20% on O3 and 19% on O2). A mode can be low because its atoms are heavy, so these shares needn't show which atom is held most loosely.", "A separate calculation of its harmonic spectrum, by frozen waves, found no imaginary mode at its own wavevectors.", "The remaining notes are on the crystal's structure and ground state.", "Only estimates put some other structures of this formula higher, so one may still be lower. They rest on stored DFT results in the DFT code's r²SCAN+U, shifted by a fit to the scale of the DFT code's r²SCAN+U+rVV10. Only the shift depends on structures that a learned potential relaxed."]}, "run_times": {"this_property": ["Drawing of randomly displaced supercells: 2 s on 4 vCPUs (Intel Xeon).", "r²SCAN+U+rVV10 single point, 104 runs (spin-polarised): from 15 s (42 atoms, 12 k-points) to 2.0 min (70 atoms, 18 k-points) on 16 vCPUs (Intel Xeon), summing to 78 min.", "PBEsol+U single point, 4 runs (14 atoms, spin-polarised): from 8 s (30 k-points, light settings) to 15 s (60 k-points) on 4 vCPUs (Intel Xeon), summing to 43 s.", "PBEsol+U search for the lowest filling of the orbitals, 2 runs (14 atoms, 18 k-points, spin-polarised, light settings): 9 to 10 s each on 4 vCPUs (Intel Xeon).", "PBEsol+U relaxation, 3 runs (14 atoms, spin-polarised): from 8 s (60 k-points, 2 steps) to 17 s (60 k-points, 10 steps) on 16 vCPUs (Intel Xeon), summing to 37 s.", "PBEsol+U single point with band energies, 3 runs (14 atoms, 210 k-points, spin-polarised): from 16 s (bands at 38 k-points) to 24 s (bands at 24 k-points) on 16 vCPUs (Intel Xeon), summing to 58 s.", "PBEsol+U DFPT permittivity and Born charges with their ground state (14 atoms, 72 k-points, further k-points of its own for the field's response, spin-polarised): 61 s on 16 vCPUs (Intel Xeon).", "phono3py and FourPhonon, phonon Boltzmann transport with three-phonon scattering and randomly sampled four-phonon processes, after a fit of force constants to given forces (14 atoms, 585 three-phonon q-points): 4.8 min on 16 vCPUs (AMD EPYC).", "Together these used 23 vCPU-hours."]}}